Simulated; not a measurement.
{"formula": "ThPb3", "space_group": "Pm-3m", "property": "pair of antisites", "of": {"defect": "Pb and Th on each other's sites", "charge": 0}, "method": {"name": "r²SCAN supercell, relaxed in a fixed cell", "program": "dft", "known_error": "It wasn't checked against measurement; in our tests larger cells changed it by up to 0.52 eV, and may change it by more where the two atoms aren't neighbours or leave their sites."}, "notes": ["Two nearby atoms of unlike elements, from among Pb and Th, were exchanged in a supercell of 48 atoms that repeats every 12.0 Å, and all atoms were relaxed in the fixed cell.", "The values leave out spin–orbit coupling."], "caution": "The crystal's structure or ground state is in some doubt; see the notes after the results.", "structure": {"cell": {"a": 4.894}, "sites": [["Th", "1a", 0, 0, 0], ["Pb", "3c", 0, 0.5, 0.5]], "relaxed_in": "r²SCAN", "starting_structure": "a measured one from the Crystallography Open Database"}, "values": {"energy_to_exchange_two_nearby_atoms_eV": 1.86}, "ground_state": {"method": "r²SCAN", "program": "dft", "energy_above_hull_meV_per_atom": 0, "magnetic_order": "none"}, "notes_on_the_results": {"notes": ["The pair is Pb–Th (3.46 Å), whose exchange takes 1.86 eV.", "The mean distance to the atoms that were nearest to each site goes from 3.46 to 3.47 Å with Th on Pb's site (9 Pb and 3 Th, which end at 3.34 to 3.75 Å) and from 3.46 to 3.42 Å with Pb on Th's site (1 Th and 11 Pb).", "A learned potential (PET-OMat) gave DFT its first guess, and found no other low minimum by pushing the atoms around this pair, leaving aside any in which it goes back.", "The remaining notes are on the crystal's structure and ground state.", "Spin–orbit coupling takes the ground state's density of states at the Fermi level from 0.76 to 0.95 per eV per atom. So large a change may come from a sharp peak, and is then unreliable."]}, "run_times": {"this_property": ["The learned potential PET-OMat, relaxations of a supercell with an antisite pair (48 atoms, 1 defect position): 36 s on 16 vCPUs (AMD EPYC).", "r²SCAN relaxation in a fixed cell, 2 runs (48 atoms, 18 k-points): 82 s (4 steps) and 96 s (5 steps) on 16 vCPUs (AMD EPYC).", "r²SCAN single point, 2 runs (4 atoms): 7 s (216 k-points) and 19 s (1,500 k-points) on 4 vCPUs (AMD EPYC).", "r²SCAN single point (48 atoms, 5×5×5 k-mesh): 4.7 min on 16 vCPUs (AMD EPYC).", "Together these used 2.2 vCPU-hours.", "Its runs, timed or not, include those on the perfect crystal."]}}